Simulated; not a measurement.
{"material": "ErSb on AlGaN₂(0001)", "family": "contacts to nitride semiconductors", "design": {"semiconductor": "AlGaN2", "face": "(0001)", "contact": "ErSb"}, "name": "ErSb on AlGaN₂(0001)", "semiconductor": "AlGaN2", "semiconductor_face": "(0001)", "contact": "ErSb", "contact_structure": "rock salt", "contact_space_group": "Fm-3m", "spin": "none, so any magnetic order is left out", "terminating_element": null, "segregated_element": null, "method": "Periodic cells of alternating semiconductor and contact, each with two interfaces and its own orientation of the contact, which takes the strain. The learned potential PET-MAD chose each cell's endings and arrangement. Our DFT code then relaxed all but the semiconductor's middle in r²SCAN (PAW, 480 eV). That build's own runs of the bulk crystals set its energies and levels against tables of the crystals' lattices, energies of formation and HSE06 band edges. A barrier joins r²SCAN's Fermi level to the bulk's HSE06 band edges through the electrostatic potential in that middle, with spin–orbit coupling in the valence edge. It is the named face's, and the interface energy is the mean of that face's and the opposite one's. The interface energy is against the bulk semiconductor and the strained contact, whose strain energy is the learned potential's, at the chemical potentials given, which are in the middle of any range that is left free, and against the pure element for any added atoms. That with no reservoir has each cell at the potentials that favour it least, of those that the two crystals allow with the difference between the two mixed elements held as given. A relaxation has settled once its forces are under 0.12 eV/Å and the next step promises under 0.03 eV, or once they are under 0.35 eV/Å and two steps have gained under 0.03 eV.", "check_against_measurements": {"summary": "This method failed its comparison with measurements on such contacts. Against published electron barriers of 13 contacts on GaN and AlN, it was 1.16 eV off (root mean square), though studies of n-type and p-type layers differ by more than that among themselves. Within one study, the difference between two contacts was 1.00 eV off, which is worse than the 0.42 eV of predicting none. AlGaN₂, BN, most compounds and interface energies are unchecked. That comparison came before the search was made to favour stoichiometric faces, and a rerun of most of its cases was still worse than predicting none. The calculated gaps of GaN and AlN are 3.15 and 5.61 eV, against a measured 3.43 (Liu et al., MRS Proceedings) and 6.02 (Physical Review B 82, 075208, 2010). So these values are this method's, and aren't known to be a real contact's.", "properties": {}}, "notes": ["across this face the ordered alloy is a stack of pure planes, and each face is tried with only three of its four endings, so which parent compound's layer the contact meets, and a surplus of up to a plane, needn't be a preference", "on this polar face the barrier is rough, as the potential's slope in the semiconductor's middle is followed in a straight line to the face", "the 4f electrons of Er are held in the core, as for a trivalent atom", "every interface is clean and at 0 K; the search lets the outer 3 to 4 Å of each crystal mix, which for a reactive metal can take up most or all of the contact, as that may be only 11 Å thick", "the search is short and can miss the lowest arrangement, and the barriers have no image lowering or band bending", "the k-mesh is shifted to leave out the zone's centre, so states at a band's very edge aren't sampled; a negative barrier means that the Fermi level lies in the band, and its size is rough", "VASP supplied the band edges' small steps from the k-mesh to the true extrema, and the spin–orbit shift", "the learned potential was given Y in place of Er", "the two mixed elements' chemical potentials differ as the energies of formation of AlN and GaN do, or as nearly as the contact allows", "in choosing the cells, any more or less N than a stoichiometric face has was priced at whichever end of the semiconductor's range of chemical potentials favours it least", "AlGaN₂ is an ordered crystal, which stands for the alloy with equal parts", "the search could add or remove outer atoms, so the element that meets the contact needn't be the one that usually ends this face"], "caution": "Some of these results are doubtful; see the notes after them.", "electron_barrier_eV": null, "hole_barrier_eV": null, "hse06_band_gap_eV": 4.18, "interface_energy_J_per_m2": 0.78, "interface_energy_with_no_reservoir_J_per_m2": 1.75, "values_are": "means over the cells", "cells_without_a_result": 0, "barrier_standard_error_eV": null, "barrier_standard_error_is": null, "chemical_potentials_against_the_elements_eV": {"Al": -2.6, "Ga": -0.65, "N": -0.65, "Er": -1.32, "Sb": -1.32}, "cells": [{"contact_face": "(111)", "contact_strains_percent": [-4.1, -4.1], "area_angstrom2": 60.0, "formula": "Al28Er16Ga32N63Sb12", "electron_barrier_eV": null, "hole_barrier_eV": null, "interface_energy_J_per_m2": 0.75, "rough_electron_barrier_at_the_opposite_face_eV": null, "k_mesh": [4, 4, 1], "largest_force_eV_per_angstrom": 0.09, "relaxation_settled": true, "thickest_mixed_layer_angstrom": 0.0, "contact_atoms": 28, "contact_atoms_over_3.6_angstrom_from_the_semiconductors": 18, "structure_from_the_learned_potential": {"lattice_angstrom": [[-1.573, 8.172, 0.0], [-6.291, -5.448, 0.0], [-3.141, 0.567, 35.298]], "species": ["Sb", "Sb", "Sb", "Sb", "Er", "Er", "Er", "Er", "N", "N", "N", "N", "N", "N", "N", "Ga", "Ga", "Ga", "Ga", "Ga", "Ga", "Ga", "N", "N", "N", "N", "N", "N", "N", "Al", "Al", "Al", "Al", "Al", "Al", "Al", "N", "N", "N", "N", "N", "N", "N", "Ga", "Ga", "Ga", "Ga", "Ga", "Ga", "Ga", "N", "N", "N", "N", "N", "N", "N", "Al", "Al", "Al", "Al", "Al", "Al", "Al", "N", "N", "N", "N", "N", "N", "N", "Ga", "Ga", "Ga", "Ga", "Ga", "Ga", "Ga", "N", "N", "N", "N", "N", "N", "N", "Al", "Al", "Al", "Al", "Al", "Al", "Al", "N", "N", "N", "N", "N", "N", "N", "Ga", "Ga", "Ga", "Ga", "Ga", "Ga", "Ga", "Al", "Al", "N", "N", "N", "N", "N", "N", "N", "Al", "Al", "Al", "Al", "Al", "Ga", "Ga", "Ga", "N", "N", "N", "N", "N", "Ga", "N", "N", "Er", "Er", "Er", "Er", "Sb", "Sb", "Sb", "Sb", "Er", "Er", "Er", "Er", "Sb", "Sb", "Sb", "Sb", "Er", "Er", "Er", "Er"], "cartesian_positions_angstrom": [[-3.764, 0.887, -14.267], [-4.767, 4.803, -14.311], [-1.632, 7.54, -14.39], [-0.739, 3.454, -14.269], [-6.19, 0.377, -12.695], [-3.108, 3.274, -12.237], [-2.373, -1.177, -12.416], [-5.52, -3.929, -12.377], [-4.683, 2.719, -10.654], [-4.779, -2.755, -10.578], [-3.147, 5.452, -10.731], [-3.098, -0.092, -10.536], [-6.279, -5.376, -10.596], [-1.632, 2.718, -10.559], [-6.278, 0.028, -10.51], [-4.74, 4.559, -9.894], [-4.718, -0.942, -9.883], [-1.57, 4.567, -9.883], [-6.273, 1.875, -9.878], [-6.381, -3.589, -9.741], [-3.16, 1.704, -9.823], [-1.476, -0.901, -9.777], [-4.714, 4.544, -7.944], [-4.717, -0.918, -7.923], [-6.287, 1.834, -7.927], [-1.582, 4.544, -7.932], [-6.306, -3.625, -7.846], [-3.152, 1.798, -7.896], [-1.549, -0.917, -7.873], [-6.288, 0.004, -7.341], [-4.711, -2.717, -7.309], [-3.144, 5.435, -7.307], [-4.719, 2.728, -7.321], [-1.594, 2.736, -7.296], [-7.846, 2.723, -7.28], [-3.153, -0.016, -7.305], [-4.715, -2.724, -5.434], [-6.292, 0.002, -5.453], [-3.146, -0.002, -5.432], [-4.72, 2.727, -5.443], [0.002, -0.001, -5.416], [-1.58, 2.73, -5.426], [-3.149, 5.444, -5.434], [-6.292, -3.627, -4.751], [-1.571, 4.546, -4.752], [-4.722, -0.907, -4.755], [-6.286, 1.813, -4.752], [-1.575, -0.91, -4.749], [-3.149, 1.816, -4.752], [-4.719, 4.538, -4.749], [-6.291, -3.632, -2.798], [-1.573, 4.54, -2.798], [-4.718, -0.908, -2.798], [-6.291, 1.816, -2.798], [-1.573, -0.908, -2.798], [-3.145, 1.816, -2.798], [-4.718, 4.54, -2.798], [-4.718, -2.724, -2.226], [-6.291, 0.0, -2.226], [-3.145, 0.0, -2.226], [-4.718, 2.724, -2.226], [0.0, 0.0, -2.226], [-1.573, 2.724, -2.226], [-3.145, 5.448, -2.226], [-4.718, -2.724, -0.334], [-6.291, 0.0, -0.334], [-3.145, 0.0, -0.334], [-4.718, 2.724, -0.334], [0.0, 0.0, -0.334], [-1.573, 2.724, -0.334], [-3.145, 5.448, -0.334], [-6.291, -3.632, 0.334], [-1.573, 4.54, 0.334], [-4.718, -0.908, 0.334], [-6.291, 1.816, 0.334], [-1.573, -0.908, 0.334], [-3.145, 1.816, 0.334], [-4.718, 4.54, 0.334], [-6.291, -3.632, 2.3], [-1.573, 4.54, 2.3], [-4.718, -0.908, 2.3], [-6.291, 1.816, 2.3], [-1.573, -0.908, 2.3], [-3.145, 1.816, 2.3], [-4.718, 4.54, 2.3], [-4.718, -2.724, 2.872], [-6.291, 0.0, 2.872], [-3.145, 0.0, 2.872], [-4.718, 2.724, 2.872], [0.0, 0.0, 2.872], [-1.573, 2.724, 2.872], [-3.145, 5.448, 2.872], [-4.719, -2.718, 4.796], [-6.274, 0.003, 4.786], [-3.146, 0.002, 4.76], [-4.716, 2.723, 4.804], [-0.004, -0.003, 4.801], [-1.582, 2.709, 4.779], [-3.158, 5.464, 4.783], [-6.292, -3.628, 5.4], [-1.574, 4.54, 5.35], [-4.688, -0.895, 5.43], [-6.293, 1.816, 5.405], [-1.599, -0.888, 5.43], [-3.148, 1.787, 5.431], [-4.719, 4.542, 5.403], [-4.726, -2.679, 7.905], [-4.665, 2.707, 7.906], [-1.573, 4.536, 7.297], [-4.669, -0.894, 7.419], [-3.15, 1.765, 7.422], [-1.612, -0.875, 7.419], [-6.298, -3.623, 7.432], [-6.291, 1.81, 7.48], [-4.711, 4.546, 7.456], [-3.088, 5.486, 7.859], [-1.625, 2.748, 7.864], [-6.285, -0.08, 7.861], [-0.052, -0.007, 7.902], [-3.147, -0.002, 8.225], [-6.369, -3.61, 10.041], [-4.669, 4.613, 9.975], [-6.274, 1.744, 9.896], [-3.064, 5.433, 9.736], [-1.595, 2.796, 9.74], [-6.336, -0.066, 9.74], [-7.862, 2.712, 9.886], [-3.147, 0.0, 10.192], [-1.57, 4.54, 10.459], [-4.71, 2.749, 9.909], [-4.744, -2.713, 9.885], [-1.507, -1.11, 11.236], [-2.999, 1.972, 11.246], [-4.932, -0.859, 11.26], [-6.259, 3.576, 12.2], [-1.551, 4.515, 13.15], [-0.917, 0.656, 13.558], [-3.623, -2.281, 13.541], [-4.8, 1.535, 13.579], [-3.834, 3.946, 15.328], [-7.185, 1.325, 15.329], [-3.107, -0.027, 15.501], [-6.193, -2.627, 15.304], [-3.143, 6.254, 17.251], [-6.28, 3.6, 17.158], [-2.237, 2.284, 17.248], [-5.517, -0.449, 17.248], [-4.662, 1.828, 19.023], [-1.523, 4.566, 19.17], [-3.943, -2.358, 19.079], [-0.752, 0.386, 19.078]]}, "structure_relaxed_in_r2scan": {"lattice_angstrom": [[-1.573, 8.172, 0.0], [-6.291, -5.448, 0.0], [-3.275, 0.334, 35.072]], "species": ["Sb", "Sb", "Sb", "Sb", "Er", "Er", "Er", "Er", "N", "N", "N", "N", "N", "N", "N", "Ga", "Ga", "Ga", "Ga", "Ga", "Ga", "Ga", "N", "N", "N", "N", "N", "N", "N", "Al", "Al", "Al", "Al", "Al", "Al", "Al", "N", "N", "N", "N", "N", "N", "N", "Ga", "Ga", "Ga", "Ga", "Ga", "Ga", "Ga", "N", "N", "N", "N", "N", "N", "N", "Al", "Al", "Al", "Al", "Al", "Al", "Al", "N", "N", "N", "N", "N", "N", "N", "Ga", "Ga", "Ga", "Ga", "Ga", "Ga", "Ga", "N", "N", "N", "N", "N", "N", "N", "Al", "Al", "Al", "Al", "Al", "Al", "Al", "N", "N", "N", "N", "N", "N", "N", "Ga", "Ga", "Ga", "Ga", "Ga", "Ga", "Ga", "Al", "Al", "N", "N", "N", "N", "N", "N", "N", "Al", "Al", "Al", "Al", "Al", "Ga", "Ga", "Ga", "N", "N", "N", "N", "N", "Ga", "N", "N", "Er", "Er", "Er", "Er", "Sb", "Sb", "Sb", "Sb", "Er", "Er", "Er", "Er", "Sb", "Sb", "Sb", "Sb", "Er", "Er", "Er", "Er"], "cartesian_positions_angstrom": [[-3.8, 0.932, -14.162], [-4.801, 4.872, -14.211], [-1.63, 7.623, -14.324], [-0.782, 3.558, -14.16], [-6.229, 0.473, -12.662], [-3.139, 3.322, -12.229], [-2.343, -1.11, -12.423], [-5.596, -3.822, -12.39], [-4.67, 2.72, -10.606], [-4.789, -2.759, -10.541], [-3.151, 5.456, -10.7], [-3.088, -0.095, -10.506], [-6.283, -5.37, -10.575], [-1.629, 2.718, -10.548], [-6.279, 0.041, -10.492], [-4.742, 4.563, -9.906], [-4.717, -0.936, -9.901], [-1.567, 4.561, -9.899], [-6.275, 1.889, -9.88], [-6.382, -3.598, -9.741], [-3.151, 1.71, -9.836], [-1.477, -0.911, -9.784], [-4.713, 4.546, -7.923], [-4.717, -0.916, -7.906], [-6.288, 1.836, -7.904], [-1.581, 4.543, -7.917], [-6.307, -3.627, -7.83], [-3.15, 1.799, -7.883], [-1.549, -0.92, -7.862], [-6.287, 0.004, -7.349], [-4.711, -2.716, -7.317], [-3.143, 5.434, -7.312], [-4.716, 2.729, -7.329], [-1.594, 2.736, -7.302], [-7.849, 2.722, -7.284], [-3.152, -0.015, -7.315], [-4.714, -2.726, -5.425], [-6.291, 0.001, -5.443], [-3.144, -0.004, -5.424], [-4.718, 2.726, -5.432], [0.003, -0.002, -5.406], [-1.578, 2.73, -5.416], [-3.147, 5.444, -5.423], [-6.291, -3.628, -4.757], [-1.57, 4.545, -4.757], [-4.721, -0.908, -4.762], [-6.285, 1.812, -4.758], [-1.574, -0.912, -4.755], [-3.149, 1.815, -4.758], [-4.718, 4.538, -4.755], [-6.291, -3.632, -2.798], [-1.573, 4.54, -2.798], [-4.718, -0.908, -2.798], [-6.291, 1.816, -2.798], [-1.573, -0.908, -2.798], [-3.145, 1.816, -2.798], [-4.718, 4.54, -2.798], [-4.718, -2.724, -2.226], [-6.291, 0.0, -2.226], [-3.145, 0.0, -2.226], [-4.718, 2.724, -2.226], [0.0, 0.0, -2.226], [-1.573, 2.724, -2.226], [-3.145, 5.448, -2.226], [-4.718, -2.724, -0.334], [-6.291, 0.0, -0.334], [-3.145, 0.0, -0.334], [-4.718, 2.724, -0.334], [0.0, 0.0, -0.334], [-1.573, 2.724, -0.334], [-3.145, 5.448, -0.334], [-6.291, -3.632, 0.334], [-1.573, 4.54, 0.334], [-4.718, -0.908, 0.334], [-6.291, 1.816, 0.334], [-1.573, -0.908, 0.334], [-3.145, 1.816, 0.334], [-4.718, 4.54, 0.334], [-6.291, -3.632, 2.3], [-1.573, 4.54, 2.3], [-4.718, -0.908, 2.3], [-6.291, 1.816, 2.3], [-1.573, -0.908, 2.3], [-3.145, 1.816, 2.3], [-4.718, 4.54, 2.3], [-4.718, -2.724, 2.872], [-6.291, 0.0, 2.872], [-3.145, 0.0, 2.872], [-4.718, 2.724, 2.872], [0.0, 0.0, 2.872], [-1.573, 2.724, 2.872], [-3.145, 5.448, 2.872], [-4.716, -2.719, 4.768], [-6.279, 0.001, 4.759], [-3.14, -0.002, 4.756], [-4.716, 2.721, 4.767], [-0.005, -0.006, 4.763], [-1.583, 2.714, 4.759], [-3.153, 5.462, 4.767], [-6.293, -3.636, 5.414], [-1.572, 4.54, 5.393], [-4.7, -0.896, 5.445], [-6.294, 1.817, 5.427], [-1.583, -0.891, 5.463], [-3.151, 1.793, 5.447], [-4.718, 4.537, 5.424], [-4.752, -2.7, 7.915], [-4.696, 2.696, 7.948], [-1.574, 4.539, 7.329], [-4.695, -0.887, 7.404], [-3.149, 1.773, 7.406], [-1.586, -0.881, 7.436], [-6.301, -3.642, 7.364], [-6.287, 1.816, 7.388], [-4.722, 4.537, 7.401], [-3.118, 5.464, 7.913], [-1.593, 2.724, 7.91], [-6.297, -0.02, 7.924], [0.007, 0.002, 7.99], [-3.15, -0.004, 8.188], [-6.391, -3.59, 10.43], [-4.747, 4.582, 10.116], [-6.236, 1.719, 10.381], [-3.13, 5.387, 9.782], [-1.589, 2.763, 9.748], [-6.373, -0.032, 9.782], [-7.789, 2.726, 9.885], [-3.157, -0.013, 10.138], [-1.597, 4.506, 10.483], [-4.696, 2.731, 9.866], [-4.767, -2.716, 9.791], [-1.478, -1.048, 11.096], [-3.053, 1.94, 11.176], [-4.91, -0.955, 11.146], [-6.522, 3.536, 12.448], [-1.681, 4.386, 13.179], [-1.124, 0.426, 13.718], [-3.727, -2.358, 13.554], [-4.939, 1.387, 13.514], [-3.96, 3.793, 15.253], [-7.311, 1.13, 15.324], [-3.31, -0.156, 15.52], [-6.358, -2.781, 15.306], [-3.311, 6.092, 17.184], [-6.414, 3.45, 17.092], [-2.4, 2.144, 17.214], [-5.683, -0.6, 17.238], [-4.823, 1.693, 18.932], [-1.697, 4.41, 19.062], [-4.103, -2.513, 18.967], [-0.894, 0.231, 18.949]]}}, {"contact_face": "(111)", "contact_strains_percent": [-4.1, -4.1], "area_angstrom2": 60.0, "formula": "Al28Er16Ga32N63Sb12", "electron_barrier_eV": null, "hole_barrier_eV": null, "interface_energy_J_per_m2": 0.81, "rough_electron_barrier_at_the_opposite_face_eV": null, "k_mesh": [4, 4, 1], "largest_force_eV_per_angstrom": 0.117, "relaxation_settled": true, "thickest_mixed_layer_angstrom": 1.6, "contact_atoms": 28, "contact_atoms_over_3.6_angstrom_from_the_semiconductors": 15, "structure_from_the_learned_potential": {"lattice_angstrom": [[-1.573, 8.172, 0.0], [-6.291, -5.448, 0.0], [1.729, -0.817, 35.621]], "species": ["Sb", "Sb", "Sb", "Sb", "Er", "Er", "Er", "Er", "N", "N", "N", "N", "N", "N", "N", "Ga", "Ga", "Ga", "Ga", "Ga", "Ga", "N", "N", "N", "N", "N", "N", "N", "Al", "Al", "Al", "Al", "Al", "Al", "Al", "N", "N", "N", "N", "N", "N", "N", "Ga", "Ga", "Ga", "Ga", "Ga", "Ga", "Ga", "N", "N", "N", "N", "N", "N", "N", "Al", "Al", "Al", "Al", "Al", "Al", "Al", "N", "N", "N", "N", "N", "N", "N", "Ga", "Ga", "Ga", "Ga", "Ga", "Ga", "Ga", "N", "N", "N", "N", "N", "N", "N", "Al", "Al", "Al", "Al", "Al", "Al", "Al", "N", "N", "N", "N", "N", "N", "N", "Ga", "Ga", "Ga", "Ga", "Ga", "Ga", "Ga", "Al", "Al", "Al", "N", "N", "N", "N", "N", "N", "N", "Al", "Al", "Al", "Al", "Ga", "Ga", "Ga", "N", "N", "N", "N", "Ga", "N", "N", "N", "Er", "Er", "Er", "Er", "Ga", "Sb", "Sb", "Sb", "Sb", "Er", "Er", "Er", "Er", "Sb", "Sb", "Sb", "Sb", "Er", "Er", "Er", "Er"], "cartesian_positions_angstrom": [[-3.147, 5.443, -14.414], [-5.638, -1.384, -14.167], [-6.237, 2.849, -14.147], [-2.283, 1.263, -14.156], [-7.409, 0.75, -12.218], [-3.244, -1.346, -12.219], [-3.507, 3.317, -12.213], [-6.292, -3.636, -11.61], [-4.511, -2.572, -10.789], [-1.545, 7.908, -10.79], [-1.812, 2.824, -10.787], [-3.148, 5.444, -10.766], [-4.717, 2.74, -10.446], [-6.31, -0.009, -10.448], [-3.133, -0.015, -10.449], [-1.593, 4.465, -9.841], [-1.503, -0.891, -9.842], [-4.774, 4.59, -9.84], [-3.111, 1.776, -9.799], [-6.279, 1.862, -9.798], [-4.769, -0.923, -9.798], [-1.595, 4.525, -7.907], [-1.55, -0.922, -7.908], [-4.719, 4.565, -7.907], [-3.136, 1.813, -7.87], [-6.294, 1.824, -7.87], [-4.725, -0.917, -7.87], [-6.292, -3.633, -7.804], [-3.139, -0.013, -7.326], [-4.711, 2.734, -7.326], [-6.304, -0.001, -7.326], [-1.526, 2.69, -7.318], [-6.286, -5.392, -7.318], [-4.77, -2.749, -7.318], [-3.146, 5.447, -7.313], [-4.706, -2.719, -5.408], [-6.294, -0.004, -5.432], [-3.142, -0.001, -5.432], [-4.721, 2.728, -5.432], [-0.004, -0.014, -5.409], [-1.585, 2.734, -5.409], [-3.147, 5.448, -5.427], [-6.292, -3.632, -4.786], [-1.575, 4.538, -4.759], [-4.716, -0.91, -4.766], [-6.295, 1.815, -4.766], [-1.571, -0.908, -4.76], [-3.146, 1.819, -4.766], [-4.72, 4.542, -4.76], [-6.291, -3.632, -2.798], [-1.573, 4.54, -2.798], [-4.718, -0.908, -2.798], [-6.291, 1.816, -2.798], [-1.573, -0.908, -2.798], [-3.145, 1.816, -2.798], [-4.718, 4.54, -2.798], [-4.718, -2.724, -2.226], [-6.291, 0.0, -2.226], [-3.145, 0.0, -2.226], [-4.718, 2.724, -2.226], [0.0, 0.0, -2.226], [-1.573, 2.724, -2.226], [-3.145, 5.448, -2.226], [-4.718, -2.724, -0.334], [-6.291, 0.0, -0.334], [-3.145, 0.0, -0.334], [-4.718, 2.724, -0.334], [0.0, 0.0, -0.334], [-1.573, 2.724, -0.334], [-3.145, 5.448, -0.334], [-6.291, -3.632, 0.334], [-1.573, 4.54, 0.334], [-4.718, -0.908, 0.334], [-6.291, 1.816, 0.334], [-1.573, -0.908, 0.334], [-3.145, 1.816, 0.334], [-4.718, 4.54, 0.334], [-6.291, -3.632, 2.3], [-1.573, 4.54, 2.3], [-4.718, -0.908, 2.3], [-6.291, 1.816, 2.3], [-1.573, -0.908, 2.3], [-3.145, 1.816, 2.3], [-4.718, 4.54, 2.3], [-4.718, -2.724, 2.872], [-6.291, 0.0, 2.872], [-3.145, 0.0, 2.872], [-4.718, 2.724, 2.872], [0.0, 0.0, 2.872], [-1.573, 2.724, 2.872], [-3.145, 5.448, 2.872], [-4.712, -2.72, 4.787], [-6.274, -0.002, 4.785], [-3.15, -0.0, 4.76], [-4.716, 2.73, 4.802], [-0.003, -0.004, 4.783], [-1.586, 2.712, 4.771], [-3.159, 5.458, 4.789], [-6.29, -3.627, 5.396], [-1.574, 4.537, 5.368], [-4.691, -0.905, 5.443], [-6.294, 1.816, 5.407], [-1.594, -0.888, 5.428], [-3.148, 1.789, 5.431], [-4.723, 4.546, 5.425], [-4.675, 2.684, 7.914], [-4.786, -2.694, 7.973], [-0.041, 0.022, 7.899], [-1.572, 4.539, 7.318], [-1.604, -0.868, 7.4], [-4.675, -0.913, 7.425], [-3.154, 1.766, 7.409], [-4.721, 4.549, 7.52], [-6.288, 1.812, 7.439], [-6.299, -3.621, 7.369], [-1.604, 2.723, 7.877], [-6.274, -0.06, 7.864], [-3.078, 5.51, 7.887], [-3.142, -0.006, 8.194], [-4.674, 4.614, 9.902], [-6.301, 1.757, 9.983], [-6.485, -3.664, 10.459], [-6.287, -0.049, 9.744], [-3.072, 5.48, 9.78], [-1.614, 2.76, 9.721], [-3.147, 0.001, 10.131], [-1.553, 4.523, 10.393], [-4.731, 2.745, 9.935], [-6.299, -5.475, 9.808], [-4.785, -2.777, 9.972], [-3.039, 1.977, 11.233], [-1.444, -0.979, 11.241], [-4.882, -0.906, 11.221], [-6.249, 3.753, 12.32], [-1.431, 4.488, 12.817], [-3.043, 0.074, 13.77], [-3.806, 4.213, 13.795], [-6.938, 1.363, 13.723], [-6.082, -2.574, 14.021], [-1.421, 4.629, 15.898], [-4.54, 1.865, 15.713], [-0.692, 0.501, 15.713], [-3.714, -2.108, 15.816], [-2.973, 6.489, 17.684], [-6.144, 3.707, 17.527], [-2.231, 2.315, 17.627], [-5.321, -0.349, 17.666], [-6.128, -2.706, 19.508], [-2.991, 0.094, 19.675], [-6.852, 1.503, 19.54], [-3.838, 4.193, 19.513]]}, "structure_relaxed_in_r2scan": {"lattice_angstrom": [[-1.573, 8.172, 0.0], [-6.291, -5.448, 0.0], [1.711, -0.757, 35.357]], "species": ["Sb", "Sb", "Sb", "Sb", "Er", "Er", "Er", "Er", "N", "N", "N", "N", "N", "N", "N", "Ga", "Ga", "Ga", "Ga", "Ga", "Ga", "N", "N", "N", "N", "N", "N", "N", "Al", "Al", "Al", "Al", "Al", "Al", "Al", "N", "N", "N", "N", "N", "N", "N", "Ga", "Ga", "Ga", "Ga", "Ga", "Ga", "Ga", "N", "N", "N", "N", "N", "N", "N", "Al", "Al", "Al", "Al", "Al", "Al", "Al", "N", "N", "N", "N", "N", "N", "N", "Ga", "Ga", "Ga", "Ga", "Ga", "Ga", "Ga", "N", "N", "N", "N", "N", "N", "N", "Al", "Al", "Al", "Al", "Al", "Al", "Al", "N", "N", "N", "N", "N", "N", "N", "Ga", "Ga", "Ga", "Ga", "Ga", "Ga", "Ga", "Al", "Al", "Al", "N", "N", "N", "N", "N", "N", "N", "Al", "Al", "Al", "Al", "Ga", "Ga", "Ga", "N", "N", "N", "N", "Ga", "N", "N", "N", "Er", "Er", "Er", "Er", "Ga", "Sb", "Sb", "Sb", "Sb", "Er", "Er", "Er", "Er", "Sb", "Sb", "Sb", "Sb", "Er", "Er", "Er", "Er"], "cartesian_positions_angstrom": [[-3.157, 5.42, -14.38], [-5.65, -1.382, -14.085], [-6.243, 2.852, -14.063], [-2.308, 1.243, -14.086], [-7.477, 0.792, -12.154], [-3.244, -1.42, -12.156], [-3.429, 3.35, -12.144], [-6.287, -3.629, -11.608], [-4.546, -2.585, -10.77], [-1.54, 7.954, -10.772], [-1.774, 2.803, -10.765], [-3.145, 5.448, -10.796], [-4.697, 2.743, -10.462], [-6.317, 0.008, -10.466], [-3.138, -0.027, -10.464], [-1.571, 4.459, -9.836], [-1.501, -0.868, -9.839], [-4.789, 4.582, -9.838], [-3.107, 1.76, -9.801], [-6.263, 1.876, -9.805], [-4.783, -0.913, -9.803], [-1.595, 4.528, -7.905], [-1.551, -0.921, -7.906], [-4.717, 4.567, -7.905], [-3.135, 1.812, -7.871], [-6.292, 1.827, -7.873], [-4.727, -0.914, -7.872], [-6.291, -3.632, -7.799], [-3.14, -0.012, -7.324], [-4.71, 2.735, -7.325], [-6.304, 0.002, -7.324], [-1.526, 2.69, -7.32], [-6.284, -5.39, -7.321], [-4.771, -2.747, -7.321], [-3.145, 5.448, -7.313], [-4.703, -2.718, -5.406], [-6.293, -0.003, -5.427], [-3.141, -0.001, -5.427], [-4.72, 2.728, -5.428], [-0.003, -0.016, -5.407], [-1.585, 2.735, -5.406], [-3.145, 5.448, -5.424], [-6.291, -3.632, -4.791], [-1.574, 4.539, -4.762], [-4.716, -0.91, -4.769], [-6.293, 1.815, -4.769], [-1.571, -0.909, -4.762], [-3.145, 1.819, -4.769], [-4.718, 4.542, -4.762], [-6.291, -3.632, -2.798], [-1.573, 4.54, -2.798], [-4.718, -0.908, -2.798], [-6.291, 1.816, -2.798], [-1.573, -0.908, -2.798], [-3.145, 1.816, -2.798], [-4.718, 4.54, -2.798], [-4.718, -2.724, -2.226], [-6.291, 0.0, -2.226], [-3.145, 0.0, -2.226], [-4.718, 2.724, -2.226], [0.0, 0.0, -2.226], [-1.573, 2.724, -2.226], [-3.145, 5.448, -2.226], [-4.718, -2.724, -0.334], [-6.291, 0.0, -0.334], [-3.145, 0.0, -0.334], [-4.718, 2.724, -0.334], [0.0, 0.0, -0.334], [-1.573, 2.724, -0.334], [-3.145, 5.448, -0.334], [-6.291, -3.632, 0.334], [-1.573, 4.54, 0.334], [-4.718, -0.908, 0.334], [-6.291, 1.816, 0.334], [-1.573, -0.908, 0.334], [-3.145, 1.816, 0.334], [-4.718, 4.54, 0.334], [-6.291, -3.632, 2.3], [-1.573, 4.54, 2.3], [-4.718, -0.908, 2.3], [-6.291, 1.816, 2.3], [-1.573, -0.908, 2.3], [-3.145, 1.816, 2.3], [-4.718, 4.54, 2.3], [-4.718, -2.724, 2.872], [-6.291, 0.0, 2.872], [-3.145, 0.0, 2.872], [-4.718, 2.724, 2.872], [0.0, 0.0, 2.872], [-1.573, 2.724, 2.872], [-3.145, 5.448, 2.872], [-4.711, -2.723, 4.776], [-6.271, -0.006, 4.779], [-3.15, -0.006, 4.762], [-4.713, 2.727, 4.78], [-0.0, -0.005, 4.779], [-1.578, 2.715, 4.774], [-3.155, 5.456, 4.778], [-6.283, -3.629, 5.41], [-1.573, 4.544, 5.386], [-4.694, -0.916, 5.452], [-6.285, 1.814, 5.413], [-1.59, -0.894, 5.434], [-3.151, 1.79, 5.427], [-4.721, 4.541, 5.436], [-4.681, 2.709, 7.929], [-4.746, -2.727, 8.009], [-0.016, 0.004, 7.91], [-1.574, 4.552, 7.337], [-1.596, -0.88, 7.4], [-4.684, -0.928, 7.436], [-3.154, 1.775, 7.391], [-4.721, 4.543, 7.44], [-6.277, 1.812, 7.4], [-6.288, -3.626, 7.376], [-1.597, 2.726, 7.873], [-6.272, -0.034, 7.889], [-3.124, 5.484, 7.912], [-3.142, -0.002, 8.16], [-4.657, 4.59, 10.243], [-6.289, 1.78, 10.147], [-6.524, -3.654, 10.483], [-6.278, -0.022, 9.77], [-3.106, 5.478, 9.793], [-1.632, 2.777, 9.704], [-3.154, 0.002, 10.104], [-1.556, 4.537, 10.384], [-4.702, 2.727, 9.871], [-6.279, -5.473, 9.786], [-4.78, -2.796, 9.977], [-3.061, 1.964, 11.168], [-1.449, -0.942, 11.16], [-4.848, -0.921, 11.173], [-6.418, 3.857, 12.416], [-1.478, 4.555, 12.801], [-3.045, 0.091, 13.716], [-3.878, 4.194, 13.673], [-6.974, 1.419, 13.716], [-6.159, -2.468, 14.058], [-1.473, 4.694, 15.895], [-4.56, 1.879, 15.641], [-0.766, 0.584, 15.684], [-3.738, -2.074, 15.734], [-3.019, 6.561, 17.579], [-6.171, 3.737, 17.403], [-2.288, 2.374, 17.541], [-5.341, -0.31, 17.548], [-6.142, -2.665, 19.377], [-3.048, 0.145, 19.56], [-6.881, 1.541, 19.392], [-3.904, 4.272, 19.39]]}}], "notes_on_the_results": {"why_null": "Values of electron_barrier_eV, hole_barrier_eV, barrier_standard_error_eV, barrier_standard_error_is and rough_electron_barrier_at_the_opposite_face_eV that aren't known to be sound are left out.", "notes": ["in 1 of its 2 cells the two crystals have mixed, so the interface isn't abrupt: the barrier there is that of the mixed layer found, and not of the contact's own crystal and face, and the interface energy includes the heat of that reaction, as far as this thin cell and short search let it go", "the search could add or remove atoms at the chemical potentials given, as if from a reservoir, and the interface energy includes what that gained; had the two crystals been their only source, with pure elements left over or the alloy's proportions shifted, the same cells would give 1.75 J/m², or less if those elements reacted in turn", "the bulk lattices, and any relaxation that isn't's, with its printed forces, are from older builds, which hold a lanthanide's 4f shell in the core by other PAW files: pslibrary's, with an added f projector"]}, "run_times": ["structure search with the learned potential PET-MAD, 2 runs (151 atoms): 737 to 1,007 s each on 16 vCPUs (AMD EPYC).", "r²SCAN relaxation in our DFT code, 2 runs (151 atoms): 406 to 508 s each on 16 vCPUs (Intel Xeon).", "r²SCAN single point of a contact's cell in our DFT code, 2 runs (151 atoms): 77 to 189 s each on 16 vCPUs (AMD EPYC, Intel Xeon).", "r²SCAN single point of the bulk semiconductor in our DFT code (4 atoms): 4 s on 16 vCPUs (AMD EPYC).", "r²SCAN single points of the bulk references in our DFT code, 3 runs (2 to 4 atoms): 3 to 5 s each on 8 vCPUs (AMD EPYC).", "r²SCAN single points of the bulk references in our DFT code, 4 runs (1 to 4 atoms): 4 to 7 s each on 16 vCPUs (AMD EPYC, Intel Xeon)."]}